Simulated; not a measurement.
{"series": "A molecule breaks one of a surface atom's bonds (the etchant: HX; the proton's relay: none; the surface: β-Si₃N₄(0001) with 6.0 X and 6.0 NH per nm²; the site: 1; the bond: to *NH (a back bond); the atom's end groups: X; the atom's bonds to the solid: 3)", "what_changes": "the halogen X", "about": "These values are gathered from the members' own records, and the series may have further members that aren't given here. A pair of members is compared in the methods that have both. The methods disagree on it if two put it in opposite orders, each by more than any stated margin, and it's otherwise too close to tell if one is within that margin. Signs are counted likewise. A percentage is null where the mean size is within the margin. Agreement between methods doesn't show that they're right.", "quantities": [{"quantity": "the barrier from the lowest earlier minimum on the surface to the saddle, in eV", "methods_and_checks": ["Plane-wave PAW DFT on slabs in VASP 6.6.1, with no zero-point terms. A learned potential proposed the structures, r²SCAN+rVV10 converged them, and any other method is a single point on those. Where 17 saddles from the same search were set against experiments, mostly for small molecules on silicon and metals, r²SCAN+rVV10's energy from the gas was off by 0.38 eV on average (70% of their mean size), and too low in 16. Against seven measured activation energies of eliminations from silanes, halodisilanes and germanes in the gas, r²SCAN+rVV10 with zero-point terms was off by 0.18 eV on average (8%), and missed our mark on the changes between like reactions (0.28 eV off, or about 100% of their mean size). On those molecules ωB97M-V (7%) and CCSD(T) (5%) met our marks. The highest step of one atom's removal didn't predict the measured activation energies of eight whole etches of Si and SiO₂, and missed our mark. Three of those, all by halogens or their atoms, had a stage for which no path to a stable product was found, and the other five were off by 0.8 eV on average (about 80%). These checks, and any counts of repeated searches, are from calculations in our DFT code, another code. The quickest 26 of 28 steps that were searched afresh in both codes had the same sort of outcome, though in one a search found only a part of the path. Their r²SCAN+rVV10 barriers and other energies differed by a mean 0.018 eV (under 2%), and by at most 0.05 eV but for two reaction energies (0.13 and 0.28 eV), whose searches probably found different products. The other 2 weren't compared. RPBE has no dispersion term, so can put a state that dispersion binds, as it does a large adsorbed molecule, far too high. The methods' agreement is therefore also counted without it. A value “on a cluster” is a hybrid's on the slab, corrected to the named method on a cluster that is cut from it, and so isn't independent of that hybrid's."], "members": [{"member": "F", "note": "Its own record lists a doubt. The bond may stay as a dative one, so this is an addition across it.", "r²SCAN+rVV10": 1.25, "HSE06-D3(BJ)": 1.37, "rev-vdW-DF2": 1.2, "RPBE": 1.5}, {"member": "Cl", "note": "Its own record lists a doubt. The bond may stay as a dative one, so this is an addition across it.", "r²SCAN+rVV10": 2.0, "CCSD(T) on a cluster": 2.13, "HSE06-D3(BJ)": 1.99, "rev-vdW-DF2": 1.89, "RPBE": 2.44, "ωB97M-V on a cluster": 2.04}], "agreement": {"margin": 0.03, "all methods but RPBE and CCSD(T) on a cluster and ωB97M-V on a cluster": {"on_each_member's_sign": {"agree": 2, "disagree": 0}, "on_each_pair's_order": {"agree": 1, "disagree": 0}}, "all methods": {"on_each_member's_sign": {"agree": 2, "disagree": 0}, "on_each_pair's_order": {"agree": 1, "disagree": 0}}, "HSE06-D3(BJ) against r²SCAN+rVV10": {"on_each_member's_sign": {"agree": 2, "disagree": 0}, "on_each_pair's_order": {"agree": 1, "disagree": 0}, "mean_difference": 0.055, "mean_absolute_difference_as_percent_of_the_mean_size": 4.0, "mean_absolute_difference_in_changes_between_members_as_percent_of_their_mean_size": 17.3}, "rev-vdW-DF2 against r²SCAN+rVV10": {"on_each_member's_sign": {"agree": 2, "disagree": 0}, "on_each_pair's_order": {"agree": 1, "disagree": 0}, "mean_difference": -0.08, "mean_absolute_difference_as_percent_of_the_mean_size": 4.9, "mean_absolute_difference_in_changes_between_members_as_percent_of_their_mean_size": 8.0}, "RPBE against r²SCAN+rVV10": {"on_each_member's_sign": {"agree": 2, "disagree": 0}, "on_each_pair's_order": {"agree": 1, "disagree": 0}, "mean_difference": 0.345, "mean_absolute_difference_as_percent_of_the_mean_size": 21.2, "mean_absolute_difference_in_changes_between_members_as_percent_of_their_mean_size": 25.3}}}, {"quantity": "the largest rise on the whole way from the reactants to the products, any desorption included, in eV", "methods_and_checks": ["Plane-wave PAW DFT on slabs in VASP 6.6.1, with no zero-point terms. A learned potential proposed the structures, r²SCAN+rVV10 converged them, and any other method is a single point on those. Where 17 saddles from the same search were set against experiments, mostly for small molecules on silicon and metals, r²SCAN+rVV10's energy from the gas was off by 0.38 eV on average (70% of their mean size), and too low in 16. Against seven measured activation energies of eliminations from silanes, halodisilanes and germanes in the gas, r²SCAN+rVV10 with zero-point terms was off by 0.18 eV on average (8%), and missed our mark on the changes between like reactions (0.28 eV off, or about 100% of their mean size). On those molecules ωB97M-V (7%) and CCSD(T) (5%) met our marks. The highest step of one atom's removal didn't predict the measured activation energies of eight whole etches of Si and SiO₂, and missed our mark. Three of those, all by halogens or their atoms, had a stage for which no path to a stable product was found, and the other five were off by 0.8 eV on average (about 80%). These checks, and any counts of repeated searches, are from calculations in our DFT code, another code. The quickest 26 of 28 steps that were searched afresh in both codes had the same sort of outcome, though in one a search found only a part of the path. Their r²SCAN+rVV10 barriers and other energies differed by a mean 0.018 eV (under 2%), and by at most 0.05 eV but for two reaction energies (0.13 and 0.28 eV), whose searches probably found different products. The other 2 weren't compared. RPBE has no dispersion term, so can put a state that dispersion binds, as it does a large adsorbed molecule, far too high. The methods' agreement is therefore also counted without it. A value “on a cluster” is a hybrid's on the slab, corrected to the named method on a cluster that is cut from it, and so isn't independent of that hybrid's."], "members": [{"member": "F", "note": "Its own record lists a doubt. The bond may stay as a dative one, so this is an addition across it.", "r²SCAN+rVV10": 1.25, "HSE06-D3(BJ)": 1.37, "rev-vdW-DF2": 1.2, "RPBE": 1.5}, {"member": "Cl", "note": "Its own record lists a doubt. The bond may stay as a dative one, so this is an addition across it.", "r²SCAN+rVV10": 2.0, "CCSD(T) on a cluster": 2.13, "HSE06-D3(BJ)": 1.99, "rev-vdW-DF2": 1.89, "RPBE": 2.48, "ωB97M-V on a cluster": 2.04}], "agreement": {"margin": 0.03, "all methods but RPBE and CCSD(T) on a cluster and ωB97M-V on a cluster": {"on_each_member's_sign": {"agree": 2, "disagree": 0}, "on_each_pair's_order": {"agree": 1, "disagree": 0}}, "all methods": {"on_each_member's_sign": {"agree": 2, "disagree": 0}, "on_each_pair's_order": {"agree": 1, "disagree": 0}}, "HSE06-D3(BJ) against r²SCAN+rVV10": {"on_each_member's_sign": {"agree": 2, "disagree": 0}, "on_each_pair's_order": {"agree": 1, "disagree": 0}, "mean_difference": 0.055, "mean_absolute_difference_as_percent_of_the_mean_size": 4.0, "mean_absolute_difference_in_changes_between_members_as_percent_of_their_mean_size": 17.3}, "rev-vdW-DF2 against r²SCAN+rVV10": {"on_each_member's_sign": {"agree": 2, "disagree": 0}, "on_each_pair's_order": {"agree": 1, "disagree": 0}, "mean_difference": -0.08, "mean_absolute_difference_as_percent_of_the_mean_size": 4.9, "mean_absolute_difference_in_changes_between_members_as_percent_of_their_mean_size": 8.0}, "RPBE against r²SCAN+rVV10": {"on_each_member's_sign": {"agree": 2, "disagree": 0}, "on_each_pair's_order": {"agree": 1, "disagree": 0}, "mean_difference": 0.365, "mean_absolute_difference_as_percent_of_the_mean_size": 22.5, "mean_absolute_difference_in_changes_between_members_as_percent_of_their_mean_size": 30.7}}}, {"quantity": "the saddle's energy from the gas, in eV", "methods_and_checks": ["Plane-wave PAW DFT on slabs in VASP 6.6.1, with no zero-point terms. A learned potential proposed the structures, r²SCAN+rVV10 converged them, and any other method is a single point on those. Where 17 saddles from the same search were set against experiments, mostly for small molecules on silicon and metals, r²SCAN+rVV10's energy from the gas was off by 0.38 eV on average (70% of their mean size), and too low in 16. Against seven measured activation energies of eliminations from silanes, halodisilanes and germanes in the gas, r²SCAN+rVV10 with zero-point terms was off by 0.18 eV on average (8%), and missed our mark on the changes between like reactions (0.28 eV off, or about 100% of their mean size). On those molecules ωB97M-V (7%) and CCSD(T) (5%) met our marks. The highest step of one atom's removal didn't predict the measured activation energies of eight whole etches of Si and SiO₂, and missed our mark. Three of those, all by halogens or their atoms, had a stage for which no path to a stable product was found, and the other five were off by 0.8 eV on average (about 80%). These checks, and any counts of repeated searches, are from calculations in our DFT code, another code. The quickest 26 of 28 steps that were searched afresh in both codes had the same sort of outcome, though in one a search found only a part of the path. Their r²SCAN+rVV10 barriers and other energies differed by a mean 0.018 eV (under 2%), and by at most 0.05 eV but for two reaction energies (0.13 and 0.28 eV), whose searches probably found different products. The other 2 weren't compared. RPBE has no dispersion term, so can put a state that dispersion binds, as it does a large adsorbed molecule, far too high. The methods' agreement is therefore also counted without it. A value “on a cluster” is a hybrid's on the slab, corrected to the named method on a cluster that is cut from it, and so isn't independent of that hybrid's."], "members": [{"member": "F", "note": "Its own record lists a doubt. The bond may stay as a dative one, so this is an addition across it.", "r²SCAN+rVV10": 0.85, "CCSD(T) on a cluster": 1.21, "HSE06-D3(BJ)": 1.06, "rev-vdW-DF2": 0.88, "RPBE": 1.48, "ωB97M-V on a cluster": 1.08}, {"member": "Cl", "note": "Its own record lists a doubt. The bond may stay as a dative one, so this is an addition across it.", "r²SCAN+rVV10": 1.83, "CCSD(T) on a cluster": 1.97, "HSE06-D3(BJ)": 1.8, "rev-vdW-DF2": 1.74, "RPBE": 2.48, "ωB97M-V on a cluster": 1.88}], "agreement": {"margin": 0.03, "all methods but CCSD(T) on a cluster and RPBE and ωB97M-V on a cluster": {"on_each_member's_sign": {"agree": 2, "disagree": 0}, "on_each_pair's_order": {"agree": 1, "disagree": 0}}, "all methods": {"on_each_member's_sign": {"agree": 2, "disagree": 0}, "on_each_pair's_order": {"agree": 1, "disagree": 0}}, "HSE06-D3(BJ) against r²SCAN+rVV10": {"on_each_member's_sign": {"agree": 2, "disagree": 0}, "on_each_pair's_order": {"agree": 1, "disagree": 0}, "mean_difference": 0.09, "mean_absolute_difference_as_percent_of_the_mean_size": 9.0, "mean_absolute_difference_in_changes_between_members_as_percent_of_their_mean_size": 24.5}, "rev-vdW-DF2 against r²SCAN+rVV10": {"on_each_member's_sign": {"agree": 2, "disagree": 0}, "on_each_pair's_order": {"agree": 1, "disagree": 0}, "mean_difference": -0.03, "mean_absolute_difference_as_percent_of_the_mean_size": 4.5, "mean_absolute_difference_in_changes_between_members_as_percent_of_their_mean_size": 12.2}, "CCSD(T) on a cluster against r²SCAN+rVV10": {"on_each_member's_sign": {"agree": 2, "disagree": 0}, "on_each_pair's_order": {"agree": 1, "disagree": 0}, "mean_difference": 0.25, "mean_absolute_difference_as_percent_of_the_mean_size": 18.7, "mean_absolute_difference_in_changes_between_members_as_percent_of_their_mean_size": 22.4}, "RPBE against r²SCAN+rVV10": {"on_each_member's_sign": {"agree": 2, "disagree": 0}, "on_each_pair's_order": {"agree": 1, "disagree": 0}, "mean_difference": 0.64, "mean_absolute_difference_as_percent_of_the_mean_size": 47.8, "mean_absolute_difference_in_changes_between_members_as_percent_of_their_mean_size": 2.0}, "ωB97M-V on a cluster against r²SCAN+rVV10": {"on_each_member's_sign": {"agree": 2, "disagree": 0}, "on_each_pair's_order": {"agree": 1, "disagree": 0}, "mean_difference": 0.14, "mean_absolute_difference_as_percent_of_the_mean_size": 10.4, "mean_absolute_difference_in_changes_between_members_as_percent_of_their_mean_size": 18.4}}}, {"quantity": "the adsorption energy, in eV", "methods_and_checks": ["Plane-wave PAW DFT on slabs in VASP 6.6.1, with no zero-point terms. A learned potential proposed the structures, r²SCAN+rVV10 converged them, and any other method is a single point on those. Where 17 saddles from the same search were set against experiments, mostly for small molecules on silicon and metals, r²SCAN+rVV10's energy from the gas was off by 0.38 eV on average (70% of their mean size), and too low in 16. Against seven measured activation energies of eliminations from silanes, halodisilanes and germanes in the gas, r²SCAN+rVV10 with zero-point terms was off by 0.18 eV on average (8%), and missed our mark on the changes between like reactions (0.28 eV off, or about 100% of their mean size). On those molecules ωB97M-V (7%) and CCSD(T) (5%) met our marks. The highest step of one atom's removal didn't predict the measured activation energies of eight whole etches of Si and SiO₂, and missed our mark. Three of those, all by halogens or their atoms, had a stage for which no path to a stable product was found, and the other five were off by 0.8 eV on average (about 80%). These checks, and any counts of repeated searches, are from calculations in our DFT code, another code. The quickest 26 of 28 steps that were searched afresh in both codes had the same sort of outcome, though in one a search found only a part of the path. Their r²SCAN+rVV10 barriers and other energies differed by a mean 0.018 eV (under 2%), and by at most 0.05 eV but for two reaction energies (0.13 and 0.28 eV), whose searches probably found different products. The other 2 weren't compared. RPBE has no dispersion term, so can put a state that dispersion binds, as it does a large adsorbed molecule, far too high. The methods' agreement is therefore also counted without it. A value “on a cluster” is a hybrid's on the slab, corrected to the named method on a cluster that is cut from it, and so isn't independent of that hybrid's."], "members": [{"member": "F", "note": "Its own record lists a doubt. The bond may stay as a dative one, so this is an addition across it.", "r²SCAN+rVV10": -0.39, "HSE06-D3(BJ)": -0.31, "rev-vdW-DF2": -0.32, "RPBE": -0.02}, {"member": "Cl", "note": "Its own record lists a doubt. The bond may stay as a dative one, so this is an addition across it.", "r²SCAN+rVV10": -0.17, "CCSD(T) on a cluster": -0.16, "HSE06-D3(BJ)": -0.19, "rev-vdW-DF2": -0.16, "RPBE": 0.04, "ωB97M-V on a cluster": -0.16}], "agreement": {"margin": 0.03, "all methods but RPBE and CCSD(T) on a cluster and ωB97M-V on a cluster": {"on_each_member's_sign": {"agree": 2, "disagree": 0}, "on_each_pair's_order": {"agree": 1, "disagree": 0}}, "all methods": {"on_each_member's_sign": {"agree": 0, "disagree": 1, "too_close_to_tell": 1}, "on_each_pair's_order": {"agree": 1, "disagree": 0}}, "HSE06-D3(BJ) against r²SCAN+rVV10": {"on_each_member's_sign": {"agree": 2, "disagree": 0}, "on_each_pair's_order": {"agree": 1, "disagree": 0}, "mean_difference": 0.03, "mean_absolute_difference_as_percent_of_the_mean_size": 17.9, "mean_absolute_difference_in_changes_between_members_as_percent_of_their_mean_size": 45.5}, "rev-vdW-DF2 against r²SCAN+rVV10": {"on_each_member's_sign": {"agree": 2, "disagree": 0}, "on_each_pair's_order": {"agree": 1, "disagree": 0}, "mean_difference": 0.04, "mean_absolute_difference_as_percent_of_the_mean_size": 14.3, "mean_absolute_difference_in_changes_between_members_as_percent_of_their_mean_size": 27.3}, "RPBE against r²SCAN+rVV10": {"on_each_member's_sign": {"agree": 0, "disagree": 1, "too_close_to_tell": 1}, "on_each_pair's_order": {"agree": 1, "disagree": 0}, "mean_difference": 0.29, "mean_absolute_difference_as_percent_of_the_mean_size": 103.6, "mean_absolute_difference_in_changes_between_members_as_percent_of_their_mean_size": 72.7}}}, {"quantity": "the reaction energy, in eV", "methods_and_checks": ["Plane-wave PAW DFT on slabs in VASP 6.6.1, with no zero-point terms. A learned potential proposed the structures, r²SCAN+rVV10 converged them, and any other method is a single point on those. Where 17 saddles from the same search were set against experiments, mostly for small molecules on silicon and metals, r²SCAN+rVV10's energy from the gas was off by 0.38 eV on average (70% of their mean size), and too low in 16. Against seven measured activation energies of eliminations from silanes, halodisilanes and germanes in the gas, r²SCAN+rVV10 with zero-point terms was off by 0.18 eV on average (8%), and missed our mark on the changes between like reactions (0.28 eV off, or about 100% of their mean size). On those molecules ωB97M-V (7%) and CCSD(T) (5%) met our marks. The highest step of one atom's removal didn't predict the measured activation energies of eight whole etches of Si and SiO₂, and missed our mark. Three of those, all by halogens or their atoms, had a stage for which no path to a stable product was found, and the other five were off by 0.8 eV on average (about 80%). These checks, and any counts of repeated searches, are from calculations in our DFT code, another code. The quickest 26 of 28 steps that were searched afresh in both codes had the same sort of outcome, though in one a search found only a part of the path. Their r²SCAN+rVV10 barriers and other energies differed by a mean 0.018 eV (under 2%), and by at most 0.05 eV but for two reaction energies (0.13 and 0.28 eV), whose searches probably found different products. The other 2 weren't compared. RPBE has no dispersion term, so can put a state that dispersion binds, as it does a large adsorbed molecule, far too high. The methods' agreement is therefore also counted without it. A value “on a cluster” is a hybrid's on the slab, corrected to the named method on a cluster that is cut from it, and so isn't independent of that hybrid's."], "members": [{"member": "F", "note": "Its own record lists a doubt. The bond may stay as a dative one, so this is an addition across it.", "r²SCAN+rVV10": 0.14, "CCSD(T) on a cluster": 0.34, "HSE06-D3(BJ)": 0.32, "rev-vdW-DF2": 0.23, "RPBE": 0.77, "ωB97M-V on a cluster": 0.28}, {"member": "Cl", "note": "Its own record lists a doubt. The bond may stay as a dative one, so this is an addition across it.", "r²SCAN+rVV10": 1.76, "CCSD(T) on a cluster": 1.87, "HSE06-D3(BJ)": 1.72, "rev-vdW-DF2": 1.66, "RPBE": 2.46, "ωB97M-V on a cluster": 1.8}], "agreement": {"margin": 0.03, "all methods but CCSD(T) on a cluster and RPBE and ωB97M-V on a cluster": {"on_each_member's_sign": {"agree": 2, "disagree": 0}, "on_each_pair's_order": {"agree": 1, "disagree": 0}}, "all methods": {"on_each_member's_sign": {"agree": 2, "disagree": 0}, "on_each_pair's_order": {"agree": 1, "disagree": 0}}, "HSE06-D3(BJ) against r²SCAN+rVV10": {"on_each_member's_sign": {"agree": 2, "disagree": 0}, "on_each_pair's_order": {"agree": 1, "disagree": 0}, "mean_difference": 0.07, "mean_absolute_difference_as_percent_of_the_mean_size": 11.6, "mean_absolute_difference_in_changes_between_members_as_percent_of_their_mean_size": 13.6}, "rev-vdW-DF2 against r²SCAN+rVV10": {"on_each_member's_sign": {"agree": 2, "disagree": 0}, "on_each_pair's_order": {"agree": 1, "disagree": 0}, "mean_difference": -0.005, "mean_absolute_difference_as_percent_of_the_mean_size": 10.0, "mean_absolute_difference_in_changes_between_members_as_percent_of_their_mean_size": 11.7}, "CCSD(T) on a cluster against r²SCAN+rVV10": {"on_each_member's_sign": {"agree": 2, "disagree": 0}, "on_each_pair's_order": {"agree": 1, "disagree": 0}, "mean_difference": 0.155, "mean_absolute_difference_as_percent_of_the_mean_size": 16.3, "mean_absolute_difference_in_changes_between_members_as_percent_of_their_mean_size": 5.6}, "RPBE against r²SCAN+rVV10": {"on_each_member's_sign": {"agree": 2, "disagree": 0}, "on_each_pair's_order": {"agree": 1, "disagree": 0}, "mean_difference": 0.665, "mean_absolute_difference_as_percent_of_the_mean_size": 70.0, "mean_absolute_difference_in_changes_between_members_as_percent_of_their_mean_size": 4.3}, "ωB97M-V on a cluster against r²SCAN+rVV10": {"on_each_member's_sign": {"agree": 2, "disagree": 0}, "on_each_pair's_order": {"agree": 1, "disagree": 0}, "mean_difference": 0.09, "mean_absolute_difference_as_percent_of_the_mean_size": 9.5, "mean_absolute_difference_in_changes_between_members_as_percent_of_their_mean_size": 6.2}}}]}